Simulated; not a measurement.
{"formula": "FeRu4Ir7", "space_group": "P-1", "property": "relaxed structure and formation energy", "method": {"name": "r²SCAN", "program": "dft", "known_error": "On magnetic metals in our tests, it missed measured formation enthalpies by 0.08 eV per atom and volumes by 2% on average. Its competing phases and elements may have used any of our builds. Put on one zero, their energies agreed within 0.13 meV per atom in nine of ten, but about one magnetic run in fifty ended in another state."}, "notes": ["A learned potential took the relaxation's first steps, and DFT finished it. No distortion of lower symmetry was looked for, except any that an order of spins or orbitals brings, so the crystal may be unstable against one.", "The values with spin–orbit coupling rest on a further run, with no atom moved and the spins started along c. All the others leave it out.", "The hull is built from a list of measured and predicted phases of these elements, in the same method. Most of those were relaxed by a learned potential and then loosely by DFT, which in a few left the potential's cell as it was.", "In our tests the cohesive energies of 22 transition metals missed by 0.4 eV per atom on average, and a compound carries its elements' errors in proportion.", "The states at the Fermi level are averaged over about 0.1 eV.", "A label such as Ru1 counts that element's sites, in the structure's order.", "The formation energy is relative to ferromagnetic bcc Fe, hcp Ru and fcc Ir.", "Our list of phases has no other structure of this formula, so none was compared.", "r²SCAN puts the magnetic metals Cr, Fe and Co too low in energy beside many of their compounds, so one that has been made can seem unstable, most of all where that element is among its competing phases. In our tests, the formation energies of CoSb, Co₂P, Zr₂Co, HfCo₂, FeGe, FeSi and Cr₃Si lay about 0.1 to 0.2 eV per atom above measured ones, but those of Pt's alloys with Cr or Fe (CrPt₃, FePt, FePt₃ and Fe₃Pt) lay about as far below.", "r²SCAN can give a metal moments that are too large, or that the real one lacks, and can choose the wrong order."], "values": {"formation_energy_eV_per_atom": -0.038, "energy_above_hull_meV_per_atom": 36, "cohesive_energy_eV_per_atom": 6.68, "band_gap_eV": 0.0, "states_at_fermi_level_per_eV_per_atom": 0.94, "unenhanced_sommerfeld_coefficient_mJ_per_K2_per_mol_of_atoms": 2.22, "density_g_per_cm3": 18.07, "volume_Å3_per_atom": 13.83, "magnetic_order": "antiferromagnetic", "kind_of_order_is_decided_in_this_method": true, "net_moment_μB_per_formula_unit": 0.0, "formation_energy_with_spin_orbit_eV_per_atom": -0.045, "band_gap_with_spin_orbit_eV": 0.0, "states_at_fermi_level_with_spin_orbit_per_eV_per_atom": 0.94, "dimensions_of_bonding": 3, "is_polar": false, "nearest_neighbours_Å": {"Ir–Ir": 2.67, "Ru–Ir": 2.67, "Fe–Ir": 2.68}, "neighbours": {"Fe": "10 Ir at 2.68 to 2.71 Å and 2 Ru at 2.70 Å [cuboctahedron]", "Ru1": "8 Ir (1 at 2.67, 4 at 2.69 and 3 at 2.70 Å), 3 Ru (1 at 2.68, 1 at 2.69 and 1 at 2.70 Å) and 1 Fe at 2.70 Å [cuboctahedron]", "Ru2": "9 Ir (1 at 2.68, 4 at 2.69 and 4 at 2.70 Å) and 3 Ru (2 at 2.69 and 1 at 2.70 Å) [cuboctahedron]", "Ir1": "6 Ir (2 at 2.68, 2 at 2.70 and 2 at 2.71 Å), 2 Fe at 2.69 Å and 4 Ru at 2.70 Å [cuboctahedron]", "Ir2 and Ir4": "6 Ru at 2.67 to 2.70 Å, 5 Ir at 2.67 to 2.73 Å and 1 Fe at 2.70 to 2.71 Å [cuboctahedron]", "Ir3": "2 Fe at 2.68 and 2.71 Å, 7 Ir at 2.68 to 2.73 Å and 3 Ru (2 at 2.69 and 1 at 2.70 Å) [cuboctahedron]"}, "lowest_mixture_of_other_formulas": [{"formula": "RuIr", "space_group": "Pmma", "share_of_atoms": 0.583, "formation_energy_eV_per_atom": -0.052, "structure_is_from": "our own calculations"}, {"formula": "RuIr5", "space_group": "Cmmm", "share_of_atoms": 0.25, "formation_energy_eV_per_atom": -0.038, "structure_is_from": "Alexandria"}, {"formula": "FeIr", "space_group": "Pm-3m", "share_of_atoms": 0.167, "formation_energy_eV_per_atom": -0.2, "structure_is_by_analogy": true}], "energy_above_that_mixture_meV_per_atom": 36}, "structure": {"cell": {"a": 4.662, "b": 5.39, "c": 7.129, "alpha": 100.84, "beta": 109.01, "gamma": 90.07}, "sites": [["Fe", "1a", 0, 0, 0], ["Ru", "2i", -0.0009, 0.8334, 0.3344], ["Ru", "2i", 0.5004, 0.4166, 0.6665], ["Ir", "1c", 0, 0.5, 0], ["Ir", "2i", 0.0024, 0.3332, 0.3368], ["Ir", "2i", 0.4967, 0.2499, 0.999], ["Ir", "2i", 0.5006, 0.0828, 0.3342]], "relaxed_in": "r²SCAN", "before_relaxation": {"source": "a calculated one from the Alexandria database", "space_group": "P-1", "cell": {"a": 4.695, "b": 5.433, "c": 7.175, "alpha": 100.87, "beta": 108.95, "gamma": 90.03}, "sites": [["Fe", "1a", 0, 0, 0], ["Ru", "2i", 0.0005, 0.834, 0.3333], ["Ru", "2i", 0.5, 0.4166, 0.6662], ["Ir", "1c", 0, 0.5, 0], ["Ir", "2i", 0.0032, 0.332, 0.3352], ["Ir", "2i", 0.4975, 0.2489, 0.999], ["Ir", "2i", 0.4993, 0.0826, 0.3336]]}}, "run_times": {"relaxation_and_ground_state": ["The learned potential PET-OMat, first guess at the structure, which DFT may not use (12 atoms): 8 s on 4 vCPUs (AMD EPYC).", "r²SCAN single point (12 atoms, 60 k-points, spin-polarised): 34 s on 4 vCPUs (Intel Xeon).", "r²SCAN single point, 15 runs: from 6 s (12 atoms, 280 k-points, light settings) to 92 s (24 atoms, 330 k-points, spin-polarised) on 16 vCPUs, summing to 7.6 min.", "r²SCAN relaxation, 4 runs (spin-polarised): from 22 s (12 atoms, 240 k-points, 5 steps) to 2.7 min (24 atoms, 330 k-points, 4 steps) on 16 vCPUs (AMD EPYC), summing to 4.8 min.", "r²SCAN single point with band energies, 2 runs (24 atoms, 330 k-points, bands at 161 k-points, spin-polarised): 2.0 to 2.5 min each on 16 vCPUs (AMD EPYC).", "r²SCAN single point with density of states (24 atoms, 64 k-points, 512-point k-mesh for the density of states, spin-polarised): 54 s on 16 vCPUs (AMD EPYC).", "r²SCAN+SOC single point with density of states (24 atoms, 64 k-points, 512-point k-mesh for the density of states): 5.2 min on 16 vCPUs (AMD EPYC).", "Together these used 6.2 vCPU-hours."]}}